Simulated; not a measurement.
{"material": "LaIn₀.₇₅Y₀.₂₅O₃/PbHf₀.₇₅Ti₀.₂₅O₃ on PbHf₀.₇₅Ti₀.₂₅O₃(001)", "family": "junctions of perovskite oxides", "design": {"substrate": "PbHf0.75Ti0.25O3", "face": "001", "first": "LaIn0.75Y0.25O3", "second": "PbHf0.75Ti0.25O3"}, "junction": "LaIn₀.₇₅Y₀.₂₅O₃/PbHf₀.₇₅Ti₀.₂₅O₃ on PbHf₀.₇₅Ti₀.₂₅O₃(001)", "structure": "perovskite", "substrate": "PbHf₀.₇₅Ti₀.₂₅O₃", "face": "(001)", "method": {"program": "dft", "version": "0.2.0 for most permittivities and relaxations of superlattices", "settings": "PAW at 520 eV. Each layer is relaxed in r²SCAN as a strained bulk crystal. Its band edges are those of a dielectric-dependent hybrid, which is PBE0 with its share of exact exchange set once to the inverse of the layer's electronic permittivity in r²SCAN. r²SCAN adds the shifts from a finer k-mesh and from spin–orbit coupling. The potentials at the atoms of an r²SCAN superlattice line up the two layers, whose middles are held while the interfaces relax, and the barriers are the mean of its two interfaces'."}, "check_against_measurements": {"summary": "The barrier for holes was compared with five measured junctions (Schafranek et al., 2011; Treske et al., 2015; Baniecki et al., 2017; Kim et al., 2019; Hoffmann et al., 2026), which are too few for a verdict. Two of the five are photoemission values that their authors think 0.3 and 0.4 eV too small, and two more junctions were left out since laboratories disagree. Its mean error was 0.58 eV in a value, more than the measured values' mean size of 0.34 eV, and 0.43 eV in a change between two junctions, which beats predicting no change (0.73 eV) only through one of the five. Two barriers calculated as 1.1 eV were measured as 0.16 and 0.30 eV, and one calculated as −0.54 eV as 0.15 eV. HSE06, which hadn't been chosen beforehand, did better on the same five, with 0.37 eV in a value and 0.16 eV in a change. The barrier for electrons did worse than predicting no change, with a mean error of 1.2 eV on six junctions, whose values were derived from valence offsets and gaps, or from tunnelling fits that their authors call underestimates (Kim et al., 2017 and 2019; Cho et al., 2021). Alloys and the gaps are unchecked.", "properties": {"barrier for holes": {"bar": "missed, with too few cases, an error in a change of 0.43 eV, against a bar of 0.35 and 0.73 for predicting no change, and an error in a value of 0.58 eV, against a bar of 0.17", "least_change_taken_as_resolved": "0.75 eV"}}, "failed": {"barrier for electrons": "an error in a change of 0.83 eV, against a bar of 0.13 and 0.27 for predicting no change"}}, "warnings": "An alloy is one small ordered cell, the interfaces are undoped, and the atoms don't vibrate. Whether a layer could be grown, or would relax its strain, separate or take another structure, is untested. Each bulk layer keeps a centre of inversion, so a ferroelectric is calculated unpolarised. The superlattice's free planes can polarise. In five junctions with a titanate, barring their moves in the plane changed the r²SCAN line-up by up to 0.05 eV. Relaxed in the DFT code's r²SCAN, eleven alloys' lattice constants lay from 0.1% below to 0.8% above the interpolated ones, so an alloy's strains can be out by that much. Two B cations in equal amounts are in rock-salt order, whose gap may be far from a random alloy's. The layers share an AO plane at one interface and a BO₂ plane at the other, and the barriers are the mean of the two. Those planes leave no charge even where the cations' valences differ, so any electron gas is left out.", "definitions": "The barrier for electrons is the second layer's conduction edge less the first's, and that for holes is the first's valence edge less the second's. Of the four methods, the last is the result, and the only one that the check against measurements speaks of. The substrate only sets the lattice in the plane. Strain is positive under tension, against a lattice that in an alloy is interpolated linearly between calculated ones.", "barriers_from_the_first_layer_into_the_second_eV": {"r²SCAN": {"electrons": -1.383, "holes": -0.132}, "HSE06": {"electrons": -1.139, "holes": -0.398}, "dielectric-dependent hybrid": {"electrons": -1.354, "holes": -0.683}, "that hybrid with spin–orbit coupling": {"electrons": -1.398, "holes": -0.67}}, "calculated_alignment": "straddling (type I)", "layers": [{"material": "LaIn₀.₇₅Y₀.₂₅O₃", "is_an_ordered_model_of_an_alloy": true, "strains_along_the_cell_vectors_in_the_plane_percent": [-2.18, -2.18], "principal_strains_in_the_plane_percent": [-2.18, -2.18], "strain_along_the_growth_percent": 2.61, "mean_bonds_A": {"In–O": 2.164, "Y–O": 2.221}, "mean_B_O_B_angles_degrees": {"in the plane": 142.7, "across the plane": 144.0}, "electronic_permittivity_r2scan": 4.4, "share_of_exact_exchange": 0.227, "orbitals_of_the_edges_r2scan": {"valence": {"O 2p": 0.931, "In 4d": 0.023, "Y 4p": 0.009, "La 5p": 0.018, "La 5d": 0.013}, "conduction": {"O 2s": 0.231, "O 2p": 0.141, "In 5s": 0.293, "Y 5s": 0.023, "La 5s": 0.022, "La 6s": 0.23, "La 5d": 0.015, "La 4f": 0.034}}, "gap_eV": {"r²SCAN": 4.027, "HSE06": 4.924, "dielectric-dependent hybrid": 5.443, "that hybrid with spin–orbit coupling": 5.443}, "structure_before_relaxing_A": {"symbols": ["O", "O", "O", "O", "O", "O", "O", "O", "O", "O", "O", "O", "In", "In", "In", "Y", "La", "La", "La", "La"], "cell": [[5.751, 0.0, 0.0], [0.0, 5.751, 0.0], [0.0, 0.0, 8.425551]], "positions": [[1.293975, 1.581525, -0.210618], [4.169475, 1.293975, 0.210618], [1.581525, 4.457025, -0.210618], [4.457025, 4.169475, 0.210618], [0.287579, 0.0, 2.106388], [2.587921, 2.8755, 2.106388], [1.293975, 1.581525, 4.423393], [4.169475, 1.293975, 4.002158], [1.581525, 4.457025, 4.423393], [4.457025, 4.169475, 4.002158], [-0.287579, 0.0, 6.319163], [3.163079, 2.8755, 6.319163], [0.0, 0.0, 0.0], [2.8755, 2.8755, 0.0], [0.0, 0.0, 4.212775], [2.8755, 2.8755, 4.212775], [2.8755, 0.0, 2.106388], [0.0, 2.8755, 2.106388], [2.8755, 0.0, 6.319163], [0.0, 2.8755, 6.319163]]}, "structure_after_relaxing_A": {"symbols": ["O", "O", "O", "O", "O", "O", "O", "O", "O", "O", "O", "O", "In", "In", "In", "Y", "La", "La", "La", "La"], "cell": [[5.751, 0.0, 0.0], [0.0, 5.751, 0.0], [-0.053373, -0.041731, 8.531892]], "positions": [[1.101875, 1.675556, 8.009324], [4.028878, 1.15505, 0.513239], [1.668748, 4.55422, 8.018653], [4.595751, 4.033714, 0.522568], [0.654669, 0.231423, 2.11537], [2.227915, 3.100169, 2.097181], [1.058409, 1.70613, 4.818898], [4.023436, 1.096376, 3.674365], [1.674191, 4.612893, 4.857527], [4.639217, 4.003139, 3.712994], [5.042957, -0.273153, 6.416522], [3.469712, 2.609101, 6.434711], [-0.0, -0.0, -0.0], [2.8755, 2.8755, 0.0], [-0.026687, -0.020865, 4.265946], [2.848813, 2.854635, 4.265946], [2.959954, -0.265527, 2.075291], [-0.090564, 2.590781, 2.104495], [2.737673, 0.223797, 6.456602], [0.037191, 3.118489, 6.427398]]}}, {"material": "PbHf₀.₇₅Ti₀.₂₅O₃", "is_an_ordered_model_of_an_alloy": true, "strains_along_the_cell_vectors_in_the_plane_percent": [0.0, 0.0], "principal_strains_in_the_plane_percent": [0.0, 0.0], "strain_along_the_growth_percent": 0.2, "mean_bonds_A": {"Hf–O": 2.084, "Ti–O": 1.991}, "mean_B_O_B_angles_degrees": {"in the plane": 162.1, "across the plane": 163.5}, "electronic_permittivity_r2scan": 6.19, "share_of_exact_exchange": 0.162, "orbitals_of_the_edges_r2scan": {"valence": {"O 2p": 0.764, "Pb 6s": 0.23}, "conduction": {"O 2p": 0.017, "Hf 5d": 0.179, "Ti 3d": 0.775, "Pb 6p": 0.026}}, "gap_eV": {"r²SCAN": 2.512, "HSE06": 3.388, "dielectric-dependent hybrid": 3.406, "that hybrid with spin–orbit coupling": 3.374}, "structure_before_relaxing_A": {"symbols": ["O", "O", "O", "O", "O", "O", "O", "O", "O", "O", "O", "O", "Hf", "Hf", "Hf", "Ti", "Pb", "Pb", "Pb", "Pb"], "cell": [[5.751, 0.0, 0.0], [0.0, 5.751, 0.0], [0.0, 0.0, 8.134]], "positions": [[1.293975, 1.581525, -0.203329], [4.169475, 1.293975, 0.203329], [1.581525, 4.457025, -0.203329], [4.457025, 4.169475, 0.203329], [0.28758, 0.0, 2.0335], [2.58792, 2.8755, 2.0335], [1.293975, 1.581525, 4.270329], [4.169475, 1.293975, 3.863671], [1.581525, 4.457025, 4.270329], [4.457025, 4.169475, 3.863671], [-0.28758, 0.0, 6.1005], [3.16308, 2.8755, 6.1005], [0.0, 0.0, 0.0], [2.8755, 2.8755, 0.0], [0.0, 0.0, 4.067], [2.8755, 2.8755, 4.067], [2.8755, 0.0, 2.0335], [0.0, 2.8755, 2.0335], [2.8755, 0.0, 6.1005], [0.0, 2.8755, 6.1005]]}, "structure_after_relaxing_A": {"symbols": ["O", "O", "O", "O", "O", "O", "O", "O", "O", "O", "O", "O", "Hf", "Hf", "Hf", "Ti", "Pb", "Pb", "Pb", "Pb"], "cell": [[5.751, 0.0, 0.0], [0.0, 5.751, 0.0], [0.005349, -0.024129, 8.150595]], "positions": [[1.17837, 1.680431, 7.941182], [4.048, 1.175828, 0.211026], [1.708349, 4.551044, 7.939569], [4.577979, 4.046441, 0.209413], [0.310258, 0.006513, 2.04243], [2.594475, 2.88615, 2.098539], [1.452171, 1.491765, 4.281784], [4.247033, 1.437915, 3.866961], [1.509316, 4.288956, 4.283634], [4.304178, 4.235107, 3.868811], [5.44609, -0.030642, 6.108165], [3.161873, 2.840721, 6.052056], [-0.0, 0.0, 0.0], [2.8755, 2.8755, -0.0], [0.002674, -0.012064, 4.075297], [2.878174, 2.863436, 4.075297], [2.877705, -0.03019, 2.097233], [-0.00402, 2.852731, 2.098021], [2.878644, 0.006061, 6.053362], [0.009369, 2.874141, 6.052574]]}}], "superlattice": {"thicknesses_A": {"LaIn₀.₇₅Y₀.₂₅O₃": 23.5, "PbHf₀.₇₅Ti₀.₂₅O₃": 26.5}, "atoms_held": [1, 3, 6, 8, 11, 14, 17, 20, 23, 26, 29, 31, 34, 36, 39, 42, 45, 48, 51, 53, 56, 59, 63, 66, 70, 73, 76, 79, 82, 85, 89, 92, 95, 98, 102, 105, 108, 111, 115, 118], "structure_before_relaxing_A": {"symbols": ["O", "O", "O", "O", "O", "O", "O", "O", "O", "O", "O", "O", "O", "O", "O", "O", "O", "O", "O", "O", "O", "O", "O", "O", "O", "O", "O", "O", "O", "O", "O", "O", "O", "In", "In", "In", "In", "In", "In", "In", "In", "Y", "Y", "Y", "La", "La", "La", "La", "La", "La", "La", "La", "La", "La", "La", "O", "O", "O", "O", "O", "O", "O", "O", "O", "O", "O", "O", "O", "O", "O", "O", "O", "O", "O", "O", "O", "O", "O", "O", "O", "O", "O", "O", "O", "O", "O", "O", "O", "O", "O", "O", "O", "O", "O", "Hf", "Hf", "Hf", "Hf", "Hf", "Hf", "Hf", "Hf", "Hf", "Hf", "Ti", "Ti", "Ti", "Pb", "Pb", "Pb", "Pb", "Pb", "Pb", "Pb", "Pb", "Pb", "Pb", "Pb", "Pb", "Pb"], "cell": [[5.751, 0.0, 0.0], [0.0, 5.751, 0.0], [-0.129391, -0.19318, 49.952137]], "positions": [[1.025857, 1.524107, 49.429569], [1.101875, 1.675556, 8.009324], [1.048502, 1.633825, 16.541216], [3.975505, 1.113319, 9.045131], [3.922132, 1.071588, 17.577023], [1.59273, 4.402771, 49.438898], [1.668748, 4.55422, 8.018653], [1.615375, 4.512489, 16.550545], [4.542378, 3.991983, 9.05446], [4.489005, 3.950252, 17.586352], [0.654669, 0.231423, 2.11537], [0.601296, 0.189692, 10.647262], [0.547923, 0.147961, 19.179154], [2.227915, 3.100169, 2.097181], [2.174542, 3.058438, 10.629073], [2.121169, 3.016707, 19.160965], [1.058409, 1.70613, 4.818898], [1.005036, 1.664399, 13.35079], [0.951663, 1.622668, 21.882682], [4.023436, 1.096376, 3.674365], [3.970063, 1.054645, 12.206257], [3.91669, 1.012914, 20.738149], [1.674191, 4.612893, 4.857527], [1.620818, 4.571162, 13.389419], [1.567445, 4.529431, 21.921311], [4.639217, 4.003139, 3.712994], [4.585844, 3.961408, 12.244886], [4.532471, 3.919677, 20.776778], [5.042957, 5.477847, 6.416522], [4.989584, 5.436116, 14.948414], [3.469712, 2.609101, 6.434711], [3.416339, 2.56737, 14.966603], [3.362966, 2.525639, 23.498495], [0.0, -0.0, -0.0], [5.697627, 5.709269, 8.531892], [5.644254, 5.667538, 17.063784], [2.822127, 2.833769, 8.531892], [2.768754, 2.792038, 17.063784], [5.724313, 5.730135, 4.265946], [5.67094, 5.688404, 12.797838], [5.617567, 5.646673, 21.32973], [2.848813, 2.854635, 4.265946], [2.79544, 2.812904, 12.797838], [2.742067, 2.771173, 21.32973], [2.959954, 5.485473, 2.075291], [2.906581, 5.443742, 10.607183], [2.853208, 5.402011, 19.139075], [5.660436, 2.590781, 2.104495], [5.607063, 2.54905, 10.636387], [5.55369, 2.507319, 19.168279], [2.737673, 0.223797, 6.456602], [2.6843, 0.182066, 14.988494], [0.037191, 3.118489, 6.427398], [-0.016182, 3.076758, 14.95929], [5.681445, 3.035027, 23.491182], [1.027583, 1.583767, 25.290939], [1.032932, 1.559638, 33.441534], [1.038281, 1.535509, 41.592129], [3.902562, 1.055035, 25.711378], [3.907911, 1.030906, 33.861973], [3.91326, 1.006777, 42.012568], [4.048, 1.175828, 0.211026], [1.557562, 4.45438, 25.289326], [1.562911, 4.430251, 33.439921], [1.56826, 4.406122, 41.590516], [4.432541, 3.925648, 25.709765], [4.43789, 3.901519, 33.86036], [4.443239, 3.87739, 42.010955], [4.577979, 4.046441, 0.209413], [0.16482, 5.63672, 27.542782], [0.170169, 5.612591, 35.693377], [0.175518, -0.162538, 43.843972], [2.449037, 2.765357, 27.598891], [2.454386, 2.741228, 35.749486], [2.459735, 2.717099, 43.900081], [1.306733, 1.370972, 29.782136], [1.312082, 1.346843, 37.932731], [1.317431, 1.322714, 46.083326], [4.101595, 1.317122, 29.367313], [4.106944, 1.292993, 37.517908], [4.112293, 1.268864, 45.668503], [1.363878, 4.168163, 29.783986], [1.369227, 4.144034, 37.934581], [1.374576, 4.119905, 46.085176], [4.15874, 4.114314, 29.369163], [4.164089, 4.090185, 37.519758], [4.169438, 4.066056, 45.670353], [5.295303, 5.623694, 23.457922], [5.300652, 5.599565, 31.608517], [5.306001, 5.575436, 39.759112], [5.31135, 5.551307, 47.909707], [3.016435, 2.719928, 31.552408], [3.021784, 2.695799, 39.703003], [3.027133, 2.67167, 47.853598], [5.605562, 5.630207, 25.500352], [5.610911, 5.606078, 33.650947], [5.61626, 5.581949, 41.801542], [2.730062, 2.754707, 25.500352], [2.735411, 2.730578, 33.650947], [2.74076, 2.706449, 41.801542], [2.8755, 2.8755, 0.0], [5.608236, 5.618143, 29.575649], [5.613585, 5.594014, 37.726244], [5.618934, 5.569885, 45.876839], [2.732736, 2.742643, 29.575649], [2.738085, 2.718514, 37.726244], [2.743434, 2.694385, 45.876839], [2.732267, 5.600017, 27.597585], [2.737616, 5.575888, 35.74818], [2.742965, 5.551759, 43.898775], [5.601542, 2.731938, 27.598373], [5.606891, 2.707809, 35.748968], [5.61224, 2.68368, 43.899563], [2.727857, 5.660397, 23.403119], [2.733206, -0.114732, 31.553714], [2.738555, -0.138861, 39.704309], [2.743904, -0.16299, 47.854904], [5.614931, 2.753348, 31.552926], [5.62028, 2.729219, 39.703521], [5.625629, 2.70509, 47.854116]]}, "structure_after_relaxing_A": {"symbols": ["O", "O", "O", "O", "O", "O", "O", "O", "O", "O", "O", "O", "O", "O", "O", "O", "O", "O", "O", "O", "O", "O", "O", "O", "O", "O", "O", "O", "O", "O", "O", "O", "O", "In", "In", "In", "In", "In", "In", "In", "In", "Y", "Y", "Y", "La", "La", "La", "La", "La", "La", "La", "La", "La", "La", "La", "O", "O", "O", "O", "O", "O", "O", "O", "O", "O", "O", "O", "O", "O", "O", "O", "O", "O", "O", "O", "O", "O", "O", "O", "O", "O", "O", "O", "O", "O", "O", "O", "O", "O", "O", "O", "O", "O", "O", "Hf", "Hf", "Hf", "Hf", "Hf", "Hf", "Hf", "Hf", "Hf", "Hf", "Ti", "Ti", "Ti", "Pb", "Pb", "Pb", "Pb", "Pb", "Pb", "Pb", "Pb", "Pb", "Pb", "Pb", "Pb", "Pb"], "cell": [[5.751, 0.0, 0.0], [0.0, 5.751, 0.0], [-0.129391, -0.19318, 49.952137]], "positions": [[0.98632, 1.62679, 49.79805], [1.101875, 1.675556, 8.009324], [1.044698, 1.625468, 16.526571], [3.975505, 1.113319, 9.045131], [3.907172, 1.051041, 17.554911], [1.712482, 4.464063, 49.77221], [1.668748, 4.55422, 8.018653], [1.614993, 4.505805, 16.547075], [4.542378, 3.991983, 9.05446], [4.484505, 3.937608, 17.586209], [0.621248, 0.200631, 2.175415], [0.601296, 0.189692, 10.647262], [0.531284, 0.122998, 19.144688], [2.30103, 3.056574, 2.06763], [2.174542, 3.058438, 10.629073], [2.119968, 2.991678, 19.143698], [1.056613, 1.721741, 4.81282], [1.005036, 1.664399, 13.35079], [0.798094, 1.718701, 21.700707], [4.024575, 1.111343, 3.68708], [3.970063, 1.054645, 12.206257], [3.897397, 0.989427, 20.68], [1.679577, 4.621941, 4.853346], [1.620818, 4.571162, 13.389419], [1.514093, 4.480096, 21.814209], [4.635125, 4.011267, 3.719727], [4.585844, 3.961408, 12.244886], [4.49483, 3.900885, 20.827866], [5.042663, 5.480758, 6.422233], [4.989584, 5.436116, 14.948414], [3.472264, 2.610682, 6.438316], [3.416339, 2.56737, 14.966603], [3.271594, 2.774489, 23.517252], [0.026349, -0.048422, 0.062209], [5.697627, 5.709269, 8.531892], [5.634948, 5.661277, 17.049987], [2.822127, 2.833769, 8.531892], [2.766347, 2.777231, 17.054851], [5.714288, 5.735589, 4.287076], [5.67094, 5.688404, 12.797838], [5.608301, 5.643677, 21.263274], [2.859718, 2.864759, 4.277718], [2.79544, 2.812904, 12.797838], [2.712948, 2.700992, 21.307458], [2.944733, 5.512476, 2.081936], [2.906581, 5.443742, 10.607183], [2.832842, 5.365624, 19.106589], [5.677055, 2.591768, 2.114885], [5.607063, 2.54905, 10.636387], [5.546417, 2.497637, 19.181612], [2.736483, 0.227256, 6.459768], [2.6843, 0.182066, 14.988494], [0.039731, 3.11955, 6.431383], [-0.016182, 3.076758, 14.95929], [5.65653, 3.038728, 23.381478], [1.047632, 1.59308, 25.162356], [1.032932, 1.559638, 33.441534], [1.016537, 1.556477, 41.600377], [3.94866, 1.136256, 25.814756], [3.907911, 1.030906, 33.861973], [3.913847, 1.018796, 41.969518], [4.066977, 1.275475, 0.525191], [1.43597, 4.369008, 25.127721], [1.562911, 4.430251, 33.439921], [1.561813, 4.413819, 41.610296], [4.405586, 3.982627, 25.768056], [4.43789, 3.901519, 33.86036], [4.412859, 3.902945, 42.006653], [4.49525, 4.068848, 0.530021], [0.157239, 5.496413, 27.539509], [0.170169, 5.612591, 35.693377], [0.142195, -0.020872, 43.854358], [2.472449, 2.670849, 27.627832], [2.454386, 2.741228, 35.749486], [2.449263, 2.805954, 43.892587], [1.356788, 1.317341, 29.77915], [1.312082, 1.346843, 37.932731], [1.263715, 1.425234, 46.050723], [4.109311, 1.266582, 29.382952], [4.106944, 1.292993, 37.517908], [4.100158, 1.33227, 45.677646], [1.365017, 4.125314, 29.794992], [1.369227, 4.144034, 37.934581], [1.392372, 4.217941, 46.043693], [4.190283, 4.067112, 29.390799], [4.164089, 4.090185, 37.519758], [4.125661, 4.125403, 45.691939], [5.132508, 5.47833, 23.482587], [5.311327, 5.501554, 31.603783], [5.306001, 5.575436, 39.759112], [5.331798, 5.781012, 47.905863], [3.038676, 2.640381, 31.562529], [3.021784, 2.695799, 39.703003], [2.982026, 2.79148, 47.870634], [5.579421, 5.71921, 25.475329], [5.610911, 5.606078, 33.650947], [5.599053, 5.566081, 41.804942], [2.749419, 2.812033, 25.508518], [2.735411, 2.730578, 33.650947], [2.751539, 2.679788, 41.787417], [2.840581, 2.848197, 0.005972], [5.636276, 5.693237, 29.571072], [5.613585, 5.594014, 37.726244], [5.588862, 5.497471, 45.895992], [2.715319, 2.846493, 29.579587], [2.738085, 2.718514, 37.726244], [2.763748, 2.603945, 45.869071], [2.77708, 5.885594, 27.678322], [2.737616, 5.575888, 35.74818], [2.705455, 5.328194, 43.890806], [5.547006, 2.950926, 27.605882], [5.606891, 2.707809, 35.748968], [5.686587, 2.517767, 43.884055], [2.657308, 5.703058, 23.399261], [2.754675, 0.065168, 31.573615], [2.738555, -0.138861, 39.704309], [2.707123, -0.431624, 47.812143], [5.573055, 2.89105, 31.581605], [5.62028, 2.729219, 39.703521], [5.663189, 2.450496, 47.858338]]}}, "run_times": ["r²SCAN relaxation of a strained layer in the DFT code, 4 runs (20 atoms): 48 to 126 s each on 16 vCPUs (AMD EPYC, Intel Xeon).", "r²SCAN bands and permittivity of a strained layer in the DFT code, 2 runs (20 atoms): 233 to 262 s each on 16 vCPUs (AMD EPYC, Intel Xeon).", "r²SCAN, HSE06, dielectric-dependent hybrid and spin–orbit levels of a strained layer in the DFT code, 2 runs (20 atoms): 235 to 358 s each on 16 vCPUs (AMD EPYC, Intel Xeon).", "r²SCAN relaxation of the superlattice (120 atoms): 663 s on 16 vCPUs (Intel Xeon)."]}